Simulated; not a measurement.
{"formula": "C7H9N3S", "space_group": "P2_1/c", "property": "orbital make-up of the electronic states", "method": {"name": "r²SCAN+rVV10, with Löwdin's projections of the states", "program": "our DFT code", "known_error": "In our tests on 61 crystals, our DFT code and VASP agreed within 0.05 eV on a centre and 1 point on a share nine times in ten, but another choice of orbitals often changes a share by 10 to 60% of itself, and typically moves a centre by 0.1 eV, or by 0.3 for an early metal's d and 0.7 for a metal's p."}, "notes": ["Our DFT code projects the states on free atoms' orbitals, made orthogonal by Löwdin's method, and our own script averages over energy, so counts and shares are approximate.", "A shell's centre is the mean energy of the middle 80% of its filled states, over all its element's atoms, and its marks are the means around their 10% and 90% points. Its count includes its share of the bonds, so a formally empty shell has one too.", "What a shell has below the lowest energy that is counted, as in the 2s bands of N, O and F, is left out, so its count can be short.", "Energies are from the valence-band top, and states are counted down to −12 eV. A shell may have gaps between its marks, so its centre is a mean and needn't be a level. Weight in a distant band can pull a mark far out, and the centre too.", "The shares of the highest filled and the lowest empty state are means over any states that are degenerate with them. Those within 0.3 eV can differ, since a flatter band nearby can outweigh that state.", "The rest of the states lies in shells that aren't named, such as most elements' outer s, or in no orbital, as between the atoms.", "The remaining notes are on the crystal's structure and ground state.", "In a crystal of molecules, the gap in r²SCAN+rVV10 was typically 35 to 45% narrower than by G₀W₀ in our tests."], "values": {"filled_shells": {"C 2p": {"electrons_per_atom": 2.7, "centre_eV": -5.06, "lower_mark_eV": -9.8, "upper_mark_eV": -1.3}, "H 1s": {"electrons_per_atom": 0.6, "centre_eV": -6.52, "lower_mark_eV": -10.0, "upper_mark_eV": -3.2}, "N 2p": {"electrons_per_atom": 3.7, "centre_eV": -5.55, "lower_mark_eV": -9.6, "upper_mark_eV": -0.8}, "S 3p": {"electrons_per_atom": 4.4, "centre_eV": -1.2, "lower_mark_eV": -4.5, "upper_mark_eV": -0.1}}, "shares_within_0.3_eV_of_the_valence_band_top_percent": {"S 3p": 72, "N 2p": 18, "C 2p": 7, "H 1s": 1, "the rest": 2}, "shares_within_0.3_eV_of_the_conduction_band_bottom_percent": {"C 2p": 81, "N 2p": 5, "S 3p": 3, "H 1s": 3, "the rest": 8}, "shares_of_the_highest_filled_state_percent": {"S 3p": 74, "N 2p": 17, "C 2p": 5, "the rest": 3}, "shares_of_the_lowest_empty_state_percent": {"C 2p": 86, "H 1s": 2, "N 2p": 2, "S 3p": 1, "the rest": 10}}, "structure": {"cell": {"a": 11.67, "b": 5.447, "c": 12.202, "beta": 89.13}, "sites": [["C", "4e", 0.0772, 0.1099, 0.1686], ["C", "4e", 0.0849, 0.2153, 0.5855], ["C", "4e", 0.1396, 0.138, 0.2638], ["C", "4e", 0.1548, 0.0108, 0.5985], ["C", "4e", 0.2102, 0.1575, 0.776], ["C", "4e", 0.2174, 0.5187, 0.1936], ["C", "4e", 0.3529, 0.2304, 0.4132], ["H", "4e", 0.0226, 0.5495, 0.6603], ["H", "4e", 0.0371, 0.2388, 0.5107], ["H", "4e", 0.1336, 0.0028, 0.3288], ["H", "4e", 0.163, 0.6262, 0.0343], ["H", "4e", 0.2725, 0.6764, 0.2048], ["H", "4e", 0.2654, 0.5432, 0.4131], ["H", "4e", 0.3284, 0.0576, 0.1419], ["H", "4e", 0.4186, 0.6242, 0.5783], ["H", "4e", 0.4576, 0.1876, 0.545], ["N", "4e", 0.2713, 0.1211, 0.8737], ["N", "4e", 0.3539, 0.5024, 0.5662], ["N", "4e", 0.3991, 0.1993, 0.0082], ["S", "4e", 0.4023, 0.5238, 0.8477]], "relaxed_in": "r²SCAN+rVV10", "starting_structure": "a measured one from the Crystallography Open Database"}, "ground_state": {"method": "r²SCAN+rVV10", "program": "our DFT code", "energy_above_hull_meV_per_atom": 206, "magnetic_order": "none"}, "run_times": {"this_property": ["Our DFT code, r²SCAN+rVV10 single point with density of states (80 atoms, 45 k-points, 250-point k-mesh for the density of states): 1.8 min on 16 vCPUs (AMD EPYC)."]}}